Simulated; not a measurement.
{"step": "MoO2F2* → MoOF2* + O*", "covered_by": "O*, 12 in the cell, or 10.7 a nm²", "face": "Mo(110)", "about": "Part of a network of reactions for the thermal atomic layer deposition of Mo on itself. The slab was cut from the crystal at rev-vdW-DF2's lattice (a = 3.149 Å), and is 6.7 Å thick, with its lowest 50% of atoms held. In rev-vdW-DF2's tests of this slab with Cl, CO and an adatom, a finer k-mesh than the energies' moved an energy of adsorption by up to 0.03 eV (1.5%), a wider cell (where the site was the same) by 0.02 eV (0.8%), and more held layers by 0.02 eV (0.9%), where the percentages are of those energies' mean size. ", "method": "Plane-wave PAW DFT in our DFT code. rev-vdW-DF2 made the structures and vibrations, from starts that learned potentials proposed, and r²SCAN+rVV10, optB88-vdW and RPBE are single points on those structures. optB88-vdW is close kin to rev-vdW-DF2, so their agreement shows little. RPBE has no dispersion, so it binds large fragments too weakly, to the slab and to each other. A star marks what is adsorbed. Energies are electronic, with no zero-point energy unless they say so. PET-MAD ran with D3 dispersion. The slab is Mo64, with its lowest 32 atoms held, in a cell of 1.12 nm² by 22.5 Å, with a dipole correction. Its k-mesh is 2×2 shifted for structures and 3×3 for energies, which are extrapolated from a Gaussian smearing of 0.2 eV. Each energy had a search for lower electronic states. rev-vdW-DF2's also tested for a magnet, and the other methods have spin only where it found one. In a bond or a structure the slab's atoms are marked (s) and the layer's (l), and z is from the slab's highest atom under the layer alone. Atoms count as bonded within 1.22 times the sum of their covalent radii plus 0.1 Å, and hollows of different stacking aren't told apart. Wavenumbers are with the slab held still, so by the reduced mass the stretch of a bond to one of its atoms is too low, by up to about half where that atom is much the lighter. The layer is held still too, so the stretch of a heavy atom's bond to one of its light atoms can be several times too low. The layer's copies are spectators, and whatever the equation names is added to them. Every structure has that same count, which stay whole on the slab but are arranged anew, and its energy is taken against the layer alone, as its own search arranged it, which needn't be the lowest way. What is added can squeeze the spectators into the rest of a small cell, which can cost more than on a wide face at this coverage. Only a metal atom that is added, bare or in a complex, may bond to spectators, and not if one of its ligands is their like. Any other bond to one counts as another species, and so as another step. Whether such a layer would form, or last at a process's temperature, isn't tested here. Each reactant and product is at its lowest found, in a cell of its own with the whole layer. But MoO2F2* was sought by landing the free molecule, so a lower form may lie behind a barrier. A path may pass through such a form, and the values still count from the given one.", "the_layer_alone_in_rev-vdW-DF2": {"copies_by_their_bonds": {"O to 3 Mo": 11, "O to 4 Mo": 1}}, "search": "The learned potential PET-MAD began 18 scans and 40 guesses with the bonds half made, tried tops in 64 further arrangements of the spectators, and refined the lowest. A further search put DFT's top on the clean face among the spectators. Another search began from a low pose of MoO2F2* that DFT had relaxed. DFT tried only the lowest few paths, and a lower one may exist. Moves between sites, of the spectators too, are taken to be faster than the step.", "known_errors": ["Against 15 barriers of small molecules on Ru, Rh, Ir and NiAl, derived from measurements (three are those of functionals that match molecular beams, one of them RPBE), the mean absolute error was 0.41 eV (46% of the mean size) in rev-vdW-DF2, 0.50 (55%) in r²SCAN+rVV10, 0.35 (39%) in optB88-vdW and 0.16 (18%) in RPBE. On average rev-vdW-DF2 put the 7 from the gas 0.56 eV (77%) too low, the 5 splittings on the surface 0.29 eV (31%) too low and the 3 recombinations 0.28 eV (22%) too high. In rev-vdW-DF2, 29 differences between them of over 0.2 eV (0.87 on average) were 58% off, and 86% had the right sign. So rev-vdW-DF2 missed our pass mark (0.2 eV and 25%, with differences under 50% off and 85% right in sign). RPBE met it. Trends between faces are barely tested. No measured case had a halogen, a precursor or a large ligand, or was on Mo or a silicide.", "In all 26 whole reactions that were checked against tabulated enthalpies (of metal halides, carbonyls and RuO₄), all four methods put the way from the gaseous precursor to the film too far uphill, by a mean 1.6 to 1.9 eV a molecule (47% to 57% of the mean size). Their spread doesn't show this error, and how it's shared among the steps is unknown.", "That check is of clean faces. Among spectators only two values were checked, water's binding among O on Ru and CO's barrier to burning among O on Rh (with 0.44 of a layer, against the measured 0.5), and the mean absolute error was 0.18 eV (20% of the mean size) in rev-vdW-DF2, 0.33 (37%) in r²SCAN+rVV10, 0.18 (21%) in optB88-vdW and 0.27 (30%) in RPBE. These are too few for a pass.", "A lower arrangement may exist. A fragment that is no step's reactant has seldom had such a start.", "Of 161 random states and tops on covered faces, a search twice as long from another seed found one lower by over 0.1 eV for 29 (18%), by 1.12 eV at most, and only a higher one for 25. It found one for 1 of the 2 that had none.", "In 14 random cases with no spin in the narrower cells, VASP's r²SCAN+rVV10 gave the saddles' heights over their two ends within 0.008 eV of this program's on average (1.0% of their mean size), and 0.04 eV at worst."], "outcome": "The top is a saddle that was converged on DFT's forces, with a negative curvature along its mode. DFT relaxations from its two sides gave the structures before and after it. Those could stop at 0.05 eV/Å, so either may be a shelf and no true minimum.", "top_above_the_reactants_eV": {"covered": {"optB88-vdW": 0.9, "RPBE": 1.16}, "clean": {"rev-vdW-DF2": 0.22, "r²SCAN+rVV10": 0.19, "optB88-vdW": 0.18, "RPBE": 0.19}}, "top_above_the_free_molecule_eV": {"covered": {"r²SCAN+rVV10": -2.01, "optB88-vdW": -1.59, "RPBE": 0.38, "signs": "differ, but only by RPBE's"}, "clean": {"rev-vdW-DF2": -3.84, "r²SCAN+rVV10": -4.35, "optB88-vdW": -3.9, "RPBE": -2.32}}, "top_above_the_products_eV": {"covered": {"r²SCAN+rVV10": 1.04, "optB88-vdW": 0.88, "RPBE": 1.24}, "clean": {"rev-vdW-DF2": 0.59, "r²SCAN+rVV10": 0.62, "optB88-vdW": 0.58, "RPBE": 0.57}}, "reaction_energy_eV": {"covered": {"rev-vdW-DF2": -0.05, "r²SCAN+rVV10": -0.1, "optB88-vdW": 0.02, "RPBE": -0.08, "range": "0.12 eV, of values near zero (0.12 eV without RPBE)", "signs": "too near zero to tell"}, "clean": {"rev-vdW-DF2": -0.38, "r²SCAN+rVV10": -0.44, "optB88-vdW": -0.4, "RPBE": -0.38}}, "rise_of_the_top_from_the_clean_face_eV": {"r²SCAN+rVV10": 2.35, "optB88-vdW": 2.31, "RPBE": 2.7, "signs": "agree"}, "entrance": "PET-MAD pressed the molecule through the layer onto the slab and lifted it off in several ways, and DFT relaxed only the highest point of the lowest one or two, with the height of its centre held and springs that keep its bonds from stretching far, which can raise it. A point whose layer then moved by over 0.8 Å is passed over, so the easiest way in may be lower. It lay 2.9 Å from the slab, and at -0.09 eV against the free molecule in rev-vdW-DF2. So no clear barrier over the gas was seen, but the potential may hide one further in.", "rates": {"about": "By transition-state theory, at kT/h over the highest in free energy of the top and the two sides, with no tunnelling, diffusion or count of equivalent paths. Where two fragments meet, a constant is per site, and is to be multiplied by both coverages. The adsorbate's atoms vibrate harmonically on a rigid slab, with imaginary modes and those under 50 cm⁻¹ raised to that, which understates the entropy of what is loosely bound. They leave out the layer's own vibrations and the entropy of its arrangements.", "°C": [200, 300, 400], "forward": {"rev-vdW-DF2_zero_point_change_to_the_top_eV": -0.02, "rev-vdW-DF2_prefactor_over_the_top_at_300_°C_per_s": "4.2e+12", "log10_rate_constant_per_s": {"rev-vdW-DF2": [2.7, 4.4, 5.7], "r²SCAN+rVV10": [2.7, 4.4, 5.7], "optB88-vdW": [3.2, 4.9, 6.0], "RPBE": [0.4, 2.5, 4.1], "range": [2.8, 2.4, 1.9], "range_without_RPBE": [0.5, 0.5, 0.3]}}, "backward": {"rev-vdW-DF2_zero_point_change_to_the_top_eV": -0.01, "rev-vdW-DF2_prefactor_over_the_top_at_300_°C_per_s": "3.8e+12", "log10_rate_constant_per_s": {"rev-vdW-DF2": [2.0, 3.9, 5.2], "r²SCAN+rVV10": [1.6, 3.5, 4.9], "optB88-vdW": [3.3, 5.0, 6.1], "RPBE": [-0.6, 1.7, 3.4], "range": [3.9, 3.3, 2.7], "range_without_RPBE": [1.7, 1.5, 1.2]}}, "from_the_gas": {"about": "Of an ideal gas that is trapped at every collision, and then either leaves or takes this step, on 15 sites a nm². It assumes a free way to where the path begins, which may be a ready hole in the layer, so the real chance may be orders of magnitude lower.", "collisions_per_site_and_s_at_10_Pa": [6300.0, 5700.0, 5300.0], "log10_chance_per_collision_if_the_way_in_is_free": {"rev-vdW-DF2": [0.0, 0.0, 0.0], "r²SCAN+rVV10": [0.0, 0.0, 0.0], "optB88-vdW": [0.0, 0.0, 0.0], "RPBE": [-10.0, -9.2, -8.5], "range": [10.0, 9.2, 8.5], "range_without_RPBE": [0.0, 0.0, 0.0]}}}, "in_rev-vdW-DF2": {"apart": {"MoO2F2*": "Mo to 4 Mo; O to 2 Mo; O to 3 Mo", "MoOF2*": "Mo to 4 Mo; F to 1 Mo; O to 2 Mo", "O*": "O to 3 Mo"}, "along_the_path": {"before": {"eV_against_the_top_on_the_structures_mesh": -0.06, "parting_Mo1–O4_Å": 2.21, "bonded": "Mo to 4 Mo; O to 3 Mo (×2)"}, "top": {"eV_against_the_top_on_the_structures_mesh": 0.0, "parting_Mo1–O4_Å": 2.71, "bonded": "Mo to 4 Mo; O to 3 Mo (×2)"}, "after": {"eV_against_the_top_on_the_structures_mesh": -0.08, "parting_Mo1–O4_Å": 3.49, "bonded": "Mo to 3 Mo; O to 3 Mo; O to 2 Mo"}}, "at_the_top": {"bonds_to_the_slab_Å": {"Mo1–Mo(s)": [2.59, 2.63, 3.29, 3.47], "O4–Mo(s)": [2.03, 2.05, 2.15], "O5–Mo(s)": [2.15, 2.18, 2.19]}, "own_bonds_Å": {"Mo1–F2": 1.87, "Mo1–F3": 1.84, "Mo1–O5": 1.94}, "bader_charge_e": -1.6, "bader_charges_e": {"Mo1": 1.62, "F2": -0.58, "F3": -0.57, "O4": -1.02, "O5": -1.05}, "work_function_eV": {"the_layer_alone": 5.94, "with_it": 6.07}, "wavenumbers_cm-1": "36i 85 97 121 140 163 211 296 340 379 445 538 575 628 677", "to_the_nearest_spectators_Å": ["O5–O(l) 2.57", "O5–O(l) 2.81", "O4–O(l) 2.87"], "structure_Å": "Mo1 0.00 0.00 2.06; F2 -1.19 1.16 2.92; F3 0.06 -1.56 3.05; O4 2.35 -0.97 1.13; O5 1.15 1.39 1.34; Mo(s) -0.44 -2.64 -0.13; Mo(s) -1.49 -0.17 -0.04; Mo(s) 1.22 -0.04 -0.27; Mo(s) -0.07 2.48 -0.09; Mo(s) 2.26 -2.60 -0.09; Mo(s) 3.90 -0.12 -0.09; Mo(s) 2.59 2.52 0.14; O(l) 1.21 3.91 0.86; O(l) 3.96 1.47 1.15; O(l) 5.22 -1.02 1.11"}}, "doubts": ["Some of these results are doubtful; see the notes after them."], "notes_on_the_results": {"doubts": ["On PET-MAD 37 of 112 starts of MoO2F2* on the clean face broke up, so it may split as it lands. Its state is only the lowest that stayed whole.", "In rev-vdW-DF2 1 of 6 starts of MoOF2* didn't stay as they were. The lowest of those bonded to a spectator, or changed or pushed off one, 0.63 eV above the given state.", "In rev-vdW-DF2 1 of 5 starts of MoOF2* on the clean face didn't stay as they were. The lowest of those became MoF2* + O*, 0.10 eV above the given state, which may be short-lived."]}, "run_times": ["a search for a fragment's layers with the learned potential PET-MAD (89 atoms): 1,288 s on 16 vCPUs (AMD EPYC).", "anneals by molecular dynamics, and relaxations with a learned potential, and not DFT (76 atoms): 125 s on one shared H100.", "relaxations with a learned potential, and not DFT (76 atoms): 2 s on one shared H100.", "rev-vdW-DF2 relaxation of a slab in our DFT code, 5 runs (76 atoms): 40 to 65 s each on 16 vCPUs (AMD EPYC).", "rev-vdW-DF2 single point on a slab in our DFT code, with a search for lower electronic states, 3 runs (76 to 81 atoms): 17 to 573 s each on 16 vCPUs (AMD EPYC, Intel Xeon).", "a search for a fragment's poses with the learned potential PET-MAD (69 atoms): 888 s on 16 vCPUs (AMD EPYC).", "a search for a step's saddles with the learned potential PET-MAD, 4 runs (69 to 81 atoms): 551 to 1,192 s each on 16 vCPUs (AMD EPYC).", "a search for a fragment's poses among spectators with the learned potential PET-MAD (81 atoms): 462 s on 16 vCPUs (Intel Xeon).", "rev-vdW-DF2 search for a saddle and its ends in our DFT code, with the learned potential PET-MAD choosing the steps, 2 runs (81 atoms): 772 to 2,549 s each on 16 vCPUs (Intel Xeon).", "r²SCAN+rVV10 single point on a slab in our DFT code, with a search for lower electronic states, 2 runs (76 to 81 atoms): 117 to 303 s each on 16 vCPUs (AMD EPYC, Intel Xeon).", "optB88-vdW single point on a slab in our DFT code, with a search for lower electronic states, 2 runs (76 to 81 atoms): 35 to 54 s each on 16 vCPUs (AMD EPYC).", "RPBE single point on a slab in our DFT code, with a search for lower electronic states, 2 runs (76 to 81 atoms): 31 to 61 s each on 16 vCPUs (AMD EPYC, Intel Xeon).", "rev-vdW-DF2 force constants of an adsorbate by finite differences in our DFT code (81 atoms): 861 s on 16 vCPUs (AMD EPYC)."]}